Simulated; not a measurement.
{"formula": "GaGeTe3", "space_group": "Cmc2_1", "property": "phonon spectrum", "method": {"name": "harmonic phonons by finite displacements in r²SCAN+rVV10", "program": "Our DFT code for the forces and phonopy 4.13 for the interpolation, with our own scripts for the force constants and sums", "known_error": "In our tests of r²SCAN, 11 of 136 crystals with a measured structure had an imaginary mode, and in 7 crystals whose lowest mode was at 20i to 73i cm⁻¹, VASP's lay within 9 cm⁻¹ of it."}, "notes": ["The force constants are from frozen waves at 6 distinct wavevectors, on a superlattice that is at least 8 Å across. The softest waves were calculated again with more k-points.", "The electrons are smeared by 0.15 eV, which weakens any anomaly that comes from the Fermi surface.", "The zone's boundary is listed only where a wave doubles the cell.", "In a metal an imaginary mode can depend on the functional: in our test on a compound without moments, one of about 70i cm⁻¹ in r²SCAN was a real 75 in PBEsol.", "The k-points can move a metal's low modes far: in our tests a denser mesh raised one by half in one metal, and made a large imaginary one real in another.", "The dispersion's lines are in the reciprocal axes of the conventional cell, and run from Γ up to the wave that doubles the primitive cell. A point with * is interpolated, which is least sure for the lowest branches, and can make a real mode imaginary. On a superlattice under 10 Å across, a low mode with * can be off by half or more, as one was in our test of HfVGe.", "A negative frequency is an imaginary one.", "Wavevectors q are in the reciprocal axes of the conventional cell. After ≡ comes the shortest equivalent one.", "The values leave out spin–orbit coupling."], "caution": "Some of these results are doubtful; see the notes after them.", "values": {"has_imaginary_modes": true, "most_imaginary_frequency_cm-1": -10, "most_imaginary_at": "q = (1, 0, 0) ≡ (0, 1, 0)", "highest_frequency_cm-1": 230, "optical_frequencies_at_gamma_cm-1": [10, 37, 37, 45, 54, 58, 59, 65, 73, 85, 86, 102, 105, 113, 123, 130, 135, 138, 143, 165, 167, 174, 175, 198, 204, 229, 230], "frequencies_at_zone_boundary_cm-1": {"q = (1, 0, 0) ≡ (0, 1, 0)": [-10, -4, 19, 24, 37, 40, 45, 53, 57, 60, 60, 71, 76, 90, 101, 107, 114, 124, 130, 135, 138, 144, 163, 164, 174, 175, 198, 202, 229, 229], "q = (0, 0, 1/2)": [26, 26, 30, 30, 50, 50, 51, 51, 68, 68, 68, 68, 83, 83, 102, 102, 123, 123, 129, 129, 130, 130, 160, 160, 173, 173, 201, 201, 223, 223], "q = (1, 0, 1/2) ≡ (0, 1, 1/2)": [26, 26, 34, 34, 47, 47, 51, 51, 67, 67, 69, 69, 85, 85, 101, 101, 122, 122, 129, 129, 132, 132, 160, 160, 173, 173, 202, 202, 223, 223], "q = (1/2, 1/2, 1/2)": [40, 40, 50, 50, 57, 57, 66, 66, 70, 70, 81, 81, 86, 86, 104, 104, 111, 111, 127, 127, 138, 138, 159, 159, 182, 182, 195, 195, 229, 229], "q = (1/2, 1/2, 0)": [41, 45, 49, 51, 59, 64, 70, 71, 77, 78, 80, 82, 88, 89, 99, 100, 113, 115, 122, 123, 132, 133, 158, 159, 185, 186, 187, 189, 222, 223]}, "dispersion_cm-1": {"(ζ, 0, 0)": {"ζ = 0": [0, 0, 0, 10, 37, 37, 45, 54, 58, 59, 65, 73, 85, 86, 102, 105, 113, 123, 130, 135, 138, 143, 165, 167, 174, 175, 198, 204, 229, 230], "ζ = 1/2*": [42, 45, 49, 52, 60, 63, 70, 74, 76, 77, 82, 82, 88, 89, 99, 100, 113, 116, 122, 123, 132, 133, 158, 159, 185, 185, 188, 188, 222, 223], "ζ = 1": [-10, -4, 19, 24, 37, 40, 45, 53, 57, 60, 60, 71, 76, 90, 101, 107, 114, 124, 130, 135, 138, 144, 163, 164, 174, 175, 198, 202, 229, 229]}, "(0, ζ, 0)": {"ζ = 0": [0, 0, 0, 10, 37, 37, 45, 54, 58, 59, 65, 73, 85, 86, 102, 105, 113, 123, 130, 135, 138, 143, 165, 167, 174, 175, 198, 204, 229, 230], "ζ = 1/2*": [-8, -3, 16, 17, 36, 39, 45, 53, 58, 59, 63, 72, 80, 89, 101, 106, 113, 123, 130, 135, 138, 144, 164, 166, 174, 175, 198, 203, 229, 230], "ζ = 1": [-10, -4, 19, 24, 37, 40, 45, 53, 57, 60, 60, 71, 76, 90, 101, 107, 114, 124, 130, 135, 138, 144, 163, 164, 174, 175, 198, 202, 229, 229]}, "(0, 0, ζ)": {"ζ = 0": [0, 0, 0, 10, 37, 37, 45, 54, 58, 59, 65, 73, 85, 86, 102, 105, 113, 123, 130, 135, 138, 143, 165, 167, 174, 175, 198, 204, 229, 230], "ζ = 1/4*": [16, 18, 19, 33, 45, 48, 49, 52, 57, 61, 63, 72, 80, 88, 102, 104, 119, 124, 125, 133, 135, 138, 163, 164, 173, 174, 199, 204, 226, 226], "ζ = 1/2": [26, 26, 30, 30, 50, 50, 51, 51, 68, 68, 68, 68, 83, 83, 102, 102, 123, 123, 129, 129, 130, 130, 160, 160, 173, 173, 201, 201, 223, 223]}}, "density_of_states": {"bin_width_cm-1": 20, "percent_of_modes": [1, 7, 14, 15, 10, 9, 14, 8, 3, 10, 1, 7], "percent_imaginary": 0.1}, "mean_frequency_cm-1": null, "zero_point_energy_meV_per_atom": null, "vibrational_entropy_J_per_K_mol_atoms": null, "isochoric_heat_capacity_J_per_K_mol_atoms": null}, "structure": {"cell": {"a": 4.066, "b": 21.226, "c": 6.875}, "sites": [["Ga", "4a", 0, 0.123, 0], ["Ge", "4a", 0, 0.3356, 0.0663], ["Te", "4a", 0, 0.0975, 0.3694], ["Te", "4a", 0, 0.2297, 0.8081], ["Te", "4a", 0, 0.4383, 0.3393]], "relaxed_in": "r²SCAN+rVV10", "starting_structure": "a calculated one from the Alexandria database"}, "ground_state": {"method": "r²SCAN+rVV10", "program": "our DFT code", "energy_above_hull_meV_per_atom": 72, "magnetic_order": "none"}, "notes_on_the_results": {"notes": ["There are imaginary modes at 1 of the 6 wavevectors that were calculated. The lowest calculated mode is 10i cm⁻¹ at the zone-boundary point q = (1, 0, 0) ≡ (0, 1, 0). It has 71% of its kinetic energy on Te and 23% on Ge, and moves the atoms mostly along a. So the crystal, as calculated, would probably distort at 0 K, unless zero-point motion prevents it. Heat can make such a structure stable, which harmonic phonons can't show.", "The sums over the modes don't count as values, since they need every mode to be real. With every imaginary mode taken as a real one of the same size, the sums over the zone give a mean frequency of 110 cm⁻¹, a zero-point energy of 20.5 meV per atom, and at 298 K an entropy of 45.0 and a heat capacity of 24.2 J/(K·mol of atoms). The lowest gap in the spectrum runs from 204 to 222 cm⁻¹."]}, "run_times": {"this_property": ["Our DFT code, r²SCAN+rVV10 single point, 92 runs: from 15 s (10 atoms, 224 k-points) to 3.8 min (20 atoms, 240 k-points) on 16 vCPUs, summing to 69 min.", "phonopy, phonon spectrum and thermal properties from given force constants (10 atoms): 2 s on 4 vCPUs (AMD EPYC).", "phonopy, phonon density of states from given force constants (10 atoms): 1 s on 4 vCPUs (AMD EPYC).", "phonopy, phonon dispersion from given force constants (10 atoms): 1 s on 4 vCPUs (AMD EPYC).", "Together these used 18 vCPU-hours."]}}